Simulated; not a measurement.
{"material": "amorphous Hf₀.₇Dy₀.₃O₁.₈₅ on 4H-SiC", "family": "amorphous insulators on GaN and silicon carbide", "design": {"channel": "4H-SiC", "host": "Hf", "guest": "Dy", "share": 0.3, "nitrogen": 0}, "what": "one cell of amorphous Hf₀.₇Dy₀.₃O₁.₈₅", "formula": "Dy10Hf24O63", "method": "Quenched from the melt with the learned potential PET-MAD, which also gave the vibrations, and relaxed with its cell in r²SCAN (our DFT code). The gap with vibrations is from one snapshot, so its difference from the gap at rest is noisy. A gap is at Γ. It passes over one filled level for every 20 anions, and up to as many empty ones that are spread over fewer than ten atoms. The optical permittivity is from r²SCAN in VASP.", "check_against_measurements": {"summary": "Barriers for holes were compared with 18 photoemission values from three groups, mostly of simple oxides on GaN. A change of insulator within one group's values was 0.63 eV off, against 1.03 eV for predicting no change, but among the metal oxides alone it was hardly better than predicting no change. Barriers for electrons failed the same check (1.6 eV off, no better than no change), and oxynitrides, the interface's own dipole and the other properties are unchecked.", "properties": {"barrier for holes": {"bar": "missed, with an error in a change of 0.63 eV, where 0.5 was allowed and predicting no change gives 1.03", "least_change_taken_as_resolved": "0.65 eV"}}, "failed": {"barrier for electrons": "an error in a change of 1.63 eV, against a bar of 0.50 and 1.60 for predicting no change"}}, "known_limit": "Against 12 measured cases on GaN and SiC, ten of this method's conduction edges were within about 0.8 eV, as often high as low. MgO's was about 3 eV too low, and that of an oxide of Al and Ti 1.5 eV too high. So a change in the barrier for electrons between insulators was no better than predicting none. Where our DFT code holds a lanthanide's 4f shell in the core, it uses pslibrary's PAW files with an added f projector. That projector was set by agreement with VASP, so a repeat in VASP isn't wholly independent.", "caveats": ["The learned potential treated Dy as Y. DFT has Dy with its 4f shell in the core, so the edges leave out any 4f levels.", "By our own rule, a cell is partly crystallised if its cations' strongest Bragg peak is over half a perfect crystal's. Glassy ones have 0.15 to 0.4 of it, and some lie between.", "The hybrid's gaps of these glasses can miss those of real films by about 2 eV either way. Silica's is 9.9 eV against a measured 8.9 (Afanas'ev and Stesmans, 2000), and MgO's barriers on GaN are 2.3 eV for holes and 0.1 for electrons, against a measured 1.2 and 2.8 (Supardan and colleagues, 2019)."], "quench_ps": 14.1, "partly_crystallised": false, "density_g_cm3": 9.043, "optical_permittivity_zz": 4.109, "gap_ev": {"r2scan": 4.637, "hse06": 5.691, "dielectric_dependent_pbe0": 6.385, "dielectric_dependent_pbe0_with_vibrations": 6.144}, "cations": {"Dy": {"anions_around": 7.2, "median_bond_angstrom": 2.334}, "Hf": {"anions_around": 6.333, "median_bond_angstrom": 2.095}}, "largest_force_left_ev_angstrom": 0.036, "structure_from_learned_potential": {"lattice_angstrom": [[10.878, 0.0, 0.0], [0.0, 10.878, 0.0], [0.0, 0.0, 10.878]], "sites_fractional": [["O", 0.8172, 0.5687, 0.2205], ["Dy", 0.1306, 0.4439, 0.1633], ["Dy", 0.0673, 0.0992, 0.5647], ["Dy", 0.2914, 0.7142, 0.1085], ["O", 0.6779, 0.123, 0.8442], ["O", 0.0719, 0.237, 0.1553], ["O", 0.4334, 0.7671, 0.5337], ["Hf", 0.4629, 0.9492, 0.1768], ["O", 0.0808, 0.8556, 0.0561], ["Hf", 0.7385, 0.4846, 0.0578], ["O", 0.2829, 0.3779, 0.0321], ["O", 0.3265, 0.5425, 0.2213], ["Dy", 0.0486, 0.4899, 0.5143], ["O", 0.8802, 0.4279, 0.8149], ["O", 0.3219, 0.8258, 0.2889], ["O", 0.1006, 0.8453, 0.7246], ["O", 0.5784, 0.3557, 0.0046], ["Hf", 0.7271, 0.0308, 0.6726], ["O", 0.4416, 0.3072, 0.2659], ["O", 0.1565, 0.4103, 0.356], ["O", 0.7788, 0.6782, 0.6829], ["Dy", 0.495, 0.9442, 0.8726], ["O", 0.5218, 0.0667, 0.0541], ["Hf", 0.7723, 0.5223, 0.3921], ["O", 0.4594, 0.0471, 0.3452], ["Hf", 0.2672, 0.9923, 0.3558], ["Hf", 0.1831, 0.8785, 0.89], ["O", 0.8784, 0.1333, 0.6448], ["O", 0.3257, 0.8828, 0.767], ["Hf", 0.4438, 0.4379, 0.1156], ["O", 0.9226, 0.1402, 0.3935], ["O", 0.4405, 0.2658, 0.5307], ["O", 0.3979, 0.377, 0.7918], ["O", 0.1897, 0.6729, 0.9199], ["Hf", 0.7388, 0.4941, 0.7208], ["Hf", 0.7413, 0.7547, 0.8713], ["O", 0.6903, 0.5614, 0.8888], ["O", 0.3376, 0.596, 0.6947], ["O", 0.2325, 0.1606, 0.4374], ["Hf", 0.5808, 0.2074, 0.3713], ["O", 0.7113, 0.1588, 0.2536], ["O", 0.8113, 0.3194, 0.0863], ["O", 0.7682, 0.6956, 0.0514], ["Hf", 0.0404, 0.7685, 0.3643], ["Hf", 0.011, 0.5424, 0.8507], ["Hf", 0.6061, 0.7603, 0.6009], ["Hf", 0.9391, 0.7807, 0.6524], ["O", 0.577, 0.7729, 0.7791], ["O", 0.2772, 0.051, 0.1784], ["Hf", 0.2667, 0.7703, 0.6226], ["O", 0.83, 0.8966, 0.7575], ["O", 0.6764, 0.8967, 0.9641], ["O", 0.5899, 0.5653, 0.6061], ["O", 0.642, 0.6704, 0.3879], ["O", 0.9066, 0.0586, 0.1445], ["Hf", 0.4593, 0.4407, 0.6243], ["Hf", 0.3045, 0.5301, 0.8631], ["O", 0.9239, 0.6407, 0.4432], ["O", 0.096, 0.6613, 0.2125], ["O", 0.3702, 0.4851, 0.4706], ["O", 0.5002, 0.7564, 0.1757], ["O", 0.1452, 0.056, 0.9438], ["O", 0.4115, 0.1401, 0.8311], ["Dy", 0.7209, 0.0676, 0.0536], ["Hf", 0.9571, 0.7114, 0.0908], ["Hf", 0.5515, 0.2568, 0.8544], ["O", 0.0931, 0.9474, 0.3004], ["O", 0.0307, 0.6138, 0.6796], ["O", 0.6911, 0.134, 0.5044], ["O", 0.9817, 0.5286, 0.0408], ["O", 0.7241, 0.8866, 0.5341], ["O", 0.3478, 0.8789, 0.0098], ["O", 0.1711, 0.6947, 0.4791], ["O", 0.1995, 0.1508, 0.7001], ["O", 0.2483, 0.9411, 0.5358], ["O", 0.9005, 0.3786, 0.3496], ["Hf", 0.898, 0.2379, 0.2246], ["Dy", 0.2281, 0.2324, 0.8732], ["Dy", 0.3707, 0.0846, 0.6257], ["Hf", 0.8453, 0.2673, 0.5139], ["O", 0.933, 0.716, 0.892], ["O", 0.5444, 0.9902, 0.671], ["O", 0.6197, 0.348, 0.7077], ["O", 0.0235, 0.299, 0.5598], ["O", 0.6582, 0.9198, 0.2252], ["O", 0.9707, 0.8864, 0.5023], ["Hf", 0.68, 0.7321, 0.2108], ["Dy", 0.807, 0.9755, 0.3621], ["O", 0.151, 0.4249, 0.8357], ["Dy", 0.4249, 0.6565, 0.3635], ["O", 0.8804, 0.8033, 0.249], ["Hf", 0.3104, 0.324, 0.3933], ["Hf", 0.0962, 0.0415, 0.126], ["O", 0.5982, 0.5328, 0.1715], ["O", 0.4154, 0.5835, 0.9949], ["O", 0.6665, 0.3667, 0.4136], ["O", 0.8345, 0.4529, 0.5641]]}, "structure_after_r2scan": {"lattice_angstrom": [[10.866, 0.018, 0.032], [0.018, 10.504, -0.056], [0.032, -0.056, 11.128]], "sites_fractional": [["O", 0.8095, 0.5739, 0.2217], ["Dy", 0.1359, 0.4434, 0.1582], ["Dy", 0.0776, 0.0834, 0.5599], ["Dy", 0.2905, 0.7271, 0.1126], ["O", 0.6844, 0.1298, 0.834], ["O", 0.0747, 0.239, 0.1552], ["O", 0.4276, 0.7609, 0.5431], ["Hf", 0.4765, 0.9797, 0.1568], ["O", 0.0959, 0.8475, 0.072], ["Hf", 0.7463, 0.4846, 0.0569], ["O", 0.2925, 0.3722, 0.0273], ["O", 0.3268, 0.5419, 0.2207], ["Dy", 0.051, 0.4951, 0.5102], ["O", 0.8839, 0.4115, 0.7966], ["O", 0.2676, 0.7973, 0.3127], ["O", 0.0794, 0.8576, 0.7025], ["O", 0.5841, 0.3687, 0.0001], ["Hf", 0.7314, 0.0369, 0.6739], ["O", 0.4448, 0.3092, 0.2654], ["O", 0.157, 0.4081, 0.3472], ["O", 0.7751, 0.6765, 0.6838], ["Dy", 0.483, 0.9256, 0.8646], ["O", 0.5328, 0.1092, 0.0404], ["Hf", 0.7747, 0.5337, 0.3941], ["O", 0.4672, 0.0442, 0.3429], ["Hf", 0.2824, 0.9894, 0.3552], ["Hf", 0.1273, 0.8551, 0.8788], ["O", 0.8895, 0.1243, 0.6384], ["O", 0.2946, 0.8505, 0.7929], ["Hf", 0.4469, 0.4392, 0.1153], ["O", 0.9265, 0.1382, 0.3883], ["O", 0.4468, 0.2674, 0.5265], ["O", 0.3911, 0.3659, 0.7956], ["O", 0.1771, 0.6615, 0.9291], ["Hf", 0.7371, 0.4876, 0.7189], ["Hf", 0.7482, 0.7628, 0.8709], ["O", 0.7198, 0.5623, 0.8898], ["O", 0.3294, 0.5878, 0.7044], ["O", 0.2419, 0.158, 0.4396], ["Hf", 0.5867, 0.2157, 0.3758], ["O", 0.7181, 0.1601, 0.2615], ["O", 0.8074, 0.3071, 0.0868], ["O", 0.7679, 0.7125, 0.0543], ["Hf", 0.0666, 0.7778, 0.3564], ["Hf", 0.0032, 0.5359, 0.85], ["Hf", 0.6027, 0.7672, 0.6069], ["Hf", 0.9252, 0.7776, 0.6204], ["O", 0.5783, 0.7584, 0.784], ["O", 0.2903, 0.0498, 0.1804], ["Hf", 0.2596, 0.7654, 0.6283], ["O", 0.8285, 0.8975, 0.7543], ["O", 0.6665, 0.907, 0.9535], ["O", 0.5852, 0.5635, 0.6074], ["O", 0.6405, 0.6809, 0.3874], ["O", 0.9137, 0.0559, 0.1428], ["Hf", 0.4516, 0.4416, 0.6318], ["Hf", 0.2999, 0.5227, 0.8733], ["O", 0.9231, 0.6529, 0.454], ["O", 0.0883, 0.6456, 0.2131], ["O", 0.3573, 0.4866, 0.4808], ["O", 0.4815, 0.7758, 0.2106], ["O", 0.1333, 0.0428, 0.9417], ["O", 0.4116, 0.1232, 0.8219], ["Dy", 0.7333, 0.0781, 0.0472], ["Hf", 0.9531, 0.7109, 0.1005], ["Hf", 0.5451, 0.2493, 0.8657], ["O", 0.1021, 0.9676, 0.3016], ["O", 0.022, 0.6135, 0.6848], ["O", 0.6933, 0.1435, 0.5107], ["O", 0.9575, 0.5223, 0.036], ["O", 0.7436, 0.8789, 0.5376], ["O", 0.3837, 0.8854, 0.0283], ["O", 0.1617, 0.6846, 0.4932], ["O", 0.2055, 0.1481, 0.6942], ["O", 0.2588, 0.9394, 0.5374], ["O", 0.9037, 0.3852, 0.3516], ["Hf", 0.9002, 0.2391, 0.2285], ["Dy", 0.2257, 0.2172, 0.868], ["Dy", 0.3796, 0.0912, 0.619], ["Hf", 0.8608, 0.2641, 0.5144], ["O", 0.9504, 0.7403, 0.9047], ["O", 0.5475, 0.9664, 0.661], ["O", 0.6094, 0.3474, 0.7193], ["O", 0.0347, 0.2959, 0.5547], ["O", 0.6663, 0.9286, 0.1994], ["O", 0.9802, 0.8951, 0.4851], ["Hf", 0.6642, 0.7325, 0.2088], ["Dy", 0.8129, 0.9697, 0.3583], ["O", 0.1426, 0.4153, 0.849], ["Dy", 0.4148, 0.6574, 0.3709], ["O", 0.8975, 0.8086, 0.2548], ["Hf", 0.3119, 0.3275, 0.3899], ["Hf", 0.1028, 0.0416, 0.1276], ["O", 0.5947, 0.5504, 0.1572], ["O", 0.4084, 0.5908, 0.9991], ["O", 0.6574, 0.3853, 0.3999], ["O", 0.8303, 0.4512, 0.5614]]}, "run_times": ["r²SCAN and HSE06 on the channel's crystal in our DFT code (8 atoms): 8 s on 16 vCPUs (Intel Xeon).", "melt, quench and vibrations of the glass with PET-MAD, 6 runs (97 atoms): 1,526 to 1,654 s each on 4 vCPUs (AMD EPYC).", "r²SCAN relaxation of the glass in our DFT code, 6 runs (97 atoms): 229 to 455 s each on 16 vCPUs (Intel Xeon).", "levels of the glass in our DFT code, once with HSE06 and twice with dielectric-dependent PBE0, 6 runs (97 atoms): 571 to 974 s each on 16 vCPUs (Intel Xeon).", "melt and quench of the insulator on the channel with PET-MAD, 10 runs (274 atoms): 1,124 to 3,062 s each on 16 vCPUs (AMD EPYC).", "r²SCAN relaxation of the stack in our DFT code, 10 runs (370 atoms): 253 to 727 s each on 16 vCPUs (Intel Xeon)."]}